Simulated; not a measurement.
{"formula": "K2AmP4O12", "space_group": "I-4", "property": "magnetic ordering temperature, exchange couplings and magnons", "method": {"name": "r²SCAN fit to collinear orders' energies, with a classical Monte Carlo", "program": "The DFT code and UppASD 6.0.2", "known_error": "Our tests had too few crystals with such spins to give its error."}, "notes": ["These values belong to the calculated collinear order, which may well not be the real one, and another order would have others.", "The couplings are from the energies of collinear orders, with the relaxed crystal held. 6 runs were made, in cells of up to 38 atoms. The k-meshes have 32 to 36 points.", "The Curie–Weiss temperature is much rougher than an ordering temperature, and can have the wrong sign where couplings compete.", "With the same couplings, quantum spins S would have mean-field and Curie–Weiss temperatures (S + 1)/S times as large as these classical ones.", "The remaining notes are on the crystal's structure and ground state.", "Nearly all the compounds of Am from which the hull is built are copies of like elements' compounds, so a missing competing phase is likelier than usual.", "A partly filled 5f shell has several states in r²SCAN, and a calculation can end in one that is up to 0.1 eV per atom above the lowest, with another gap and another ranking of the magnetic orders. In our tests against measurement, r²SCAN bound trivalent americium too weakly, by about 0.8 eV for each Am atom, and tetravalent by 0.4. So it can make americium divalent where it really isn't.", "The ground state's moments on americium are the spins alone, without the orbital moments that spin–orbit coupling brings. In trivalent americium, the usual kind, the orbital moment cancels the spin, so americium may really have no moment.", "r²SCAN puts the filled 5f levels of americium too high and the empty ones too low, so the real gap may be much wider than r²SCAN's, as it was by 1.5 to 2 eV in our tests of three dioxides.", "The ground state's two gaps alone don't show whether spin–orbit coupling has inverted the bands.", "With spin–orbit coupling a gap in r²SCAN is usually too narrow, unless the bands are inverted, so it needn't be nearer the real one than the gap without.", "r²SCAN can choose the wrong magnetic order, or give one to a crystal that really has none."], "caution": "Some of these results are doubtful; see the notes after them.", "values": {"curie_temperature_K": null}, "structure": {"cell": {"a": 7.423, "c": 10.235}, "sites": [["K", "4e", 0, 0, 0.1734], ["Am", "2c", 0, 0.5, 0.25], ["P", "8g", 0.1574, 0.221, 0.5344], ["O", "8g", 0.0554, 0.8036, 0.5638], ["O", "8g", 0.1108, 0.6927, 0.0396], ["O", "8g", 0.1905, 0.7547, 0.3364]], "relaxed_in": "r²SCAN", "starting_structure": "a guess, made by putting other elements into another crystal's structure, with its cell estimated from like compounds, by learned potentials and a fit to DFT's volumes"}, "ground_state": {"method": "r²SCAN", "program": "dft", "energy_above_hull_meV_per_atom": 42, "magnetic_order": "ferromagnetic", "kind_of_order_is_decided_in_this_method": false}, "notes_on_the_results": {"notes": ["Because of the f moments of Am, none of the figures below is given as a value.", "They are fitted to E = −Σ J e·e over pairs of unit vectors, so a positive J favours parallel spins. There are 2 couplings, out to 7.4 Å, which take in those of longer bonds. The fit misses the energies by 0.00 meV per spin, where those energies span 1.0 meV per spin. The spins are Am 7.0 μB, by the orders' net moments. Spin–orbit coupling is left out, and the functional describes the f moments of Am badly, so what follows may be far from the truth.", "The chief couplings in meV, each with the first atom's number of such neighbours: Am–Am +0.13 (8 at 7.33 Å), +0.01 (4 at 7.42 Å).", "All of one atom's couplings add up to: Am +1.06 meV.", "In the model this order is stable against every small turn, so no spiral, canting or other order lies lower.", "In a classical Monte Carlo (UppASD) it orders at 3.2 K, against 4.1 K in mean field. The Curie–Weiss temperature is +4.1 K for these classical spins.", "Magnons, by UppASD's linear spin-wave theory without anisotropy: their band is 0.58 meV wide, and the stiffness D of ħω = Dq² is 2.6 meV Å², the geometric mean of three principal values that run from 2.2 to 3.8. That is an exchange stiffness A of 0.03 pJ/m.", "The remaining notes are on the crystal's structure and ground state.", "The magnetic order is undecided, since the lowest states are too close to rank with confidence. The spins lie 7.3 Å or more apart and hardly couple, so they would be paramagnetic at all but the lowest temperatures.", "The gap depends on the order: in r²SCAN and on the same k-points, another state, with opposed spins and no net moment, has a gap that is 0.05 eV wider."]}, "run_times": {"this_property": ["r²SCAN single point, 6 runs (38 atoms, spin-polarised): from 41 s to 2.3 min (both of those: 32 k-points) on 16 vCPUs (Intel Xeon), summing to 7.8 min.", "UppASD, classical Heisenberg Monte Carlo temperature scan with the model's ground state and spin waves (1 spin and 6 couplings per cell, supercells of some thousands of spins): 15 s on 16 vCPUs (AMD EPYC).", "Together these used 2.2 vCPU-hours."]}}